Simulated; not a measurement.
{"series": "Bi adatoms at steps of Co", "what_changes": "the step", "about": "These values are gathered from the members' own records, and the series may have further members that aren't given here. A pair of members is compared in the methods that have both. The methods disagree on it if two put it in opposite orders, each by more than any stated margin, and it's otherwise too close to tell if one is within that margin. Signs are counted likewise. A percentage is null where the mean size is within the margin. Agreement between methods doesn't show that they're right.", "quantities": [{"quantity": "barrier for hopping along the step's foot, in eV", "methods_and_checks": ["Plane-wave PAW in the DFT code. Sites and paths were searched on a learned potential that was corrected to each member's first method, and were converged in every semilocal one, while any hybrid's values are single points. The steps lie only four to six rows apart, and wider terraces weren't tried. That, the slab's thinness and its k-mesh can each move a small value by a large part of itself. A barrier for hopping is the highest saddle on the lowest route that was found from the adatom's lowest site to a copy of it, less that site's energy. Against 5 measured barriers along steps, r²SCAN+rVV10's median error is 35% (0.27 eV), and against 10 measured Ehrlich–Schwoebel barriers it is 0.15 eV (120% of their mean size), with 0.68 eV the worst. PBEsol's are 39% and 136%, and RPBE's 30% and 98%. Always guessing the median measured value would err by 18% and 0.05 eV (44%), so both miss our marks. It was noticed afterwards that one measured descent probably counts from a trap at the step's brink. Counted so, r²SCAN+rVV10's median error falls to 0.10 eV (85%), which still misses. Real steps have kinks, at which descent can be easier."], "members": [{"member": "a B step (with a triangular microfacet) of Co(0001)", "note": "Its own record lists a doubt.", "RPBE": 0.271, "r²SCAN+rVV10": 0.268}, {"member": "a B step (with a triangular microfacet) of fcc Co(111)", "note": "Its own record lists a doubt.", "RPBE": 0.299, "r²SCAN+rVV10": 0.279}, {"member": "a close-packed step of fcc Co(100)", "note": "Its own record lists a doubt.", "RPBE": 0.239, "r²SCAN+rVV10": 0.212}, {"member": "an A step (with a square microfacet) of Co(0001)", "note": "Its own record lists a doubt.", "RPBE": 0.257, "r²SCAN+rVV10": 0.269}, {"member": "an A step (with a square microfacet) of fcc Co(111)", "RPBE": 0.237, "r²SCAN+rVV10": 0.242}], "agreement": {"margin": 0.02, "r²SCAN+rVV10 against RPBE": {"on_each_member's_sign": {"agree": 5, "disagree": 0}, "on_each_pair's_order": {"agree": 4, "disagree": 0, "too_close_to_tell": 6}, "mean_difference": -0.0066, "mean_absolute_difference_as_percent_of_the_mean_size": 5.1, "mean_absolute_difference_in_changes_between_members_as_percent_of_their_mean_size": 66.0}}}, {"quantity": "Ehrlich–Schwoebel barrier, by a hop, in eV", "methods_and_checks": ["Plane-wave PAW in the DFT code. Sites and paths were searched on a learned potential that was corrected to each member's first method, and were converged in every semilocal one, while any hybrid's values are single points. The steps lie only four to six rows apart, and wider terraces weren't tried. That, the slab's thinness and its k-mesh can each move a small value by a large part of itself. An Ehrlich–Schwoebel barrier is the descent's saddle less that of the terrace's hop. Against 5 measured barriers along steps, r²SCAN+rVV10's median error is 35% (0.27 eV), and against 10 measured Ehrlich–Schwoebel barriers it is 0.15 eV (120% of their mean size), with 0.68 eV the worst. PBEsol's are 39% and 136%, and RPBE's 30% and 98%. Always guessing the median measured value would err by 18% and 0.05 eV (44%), so both miss our marks. It was noticed afterwards that one measured descent probably counts from a trap at the step's brink. Counted so, r²SCAN+rVV10's median error falls to 0.10 eV (85%), which still misses. Real steps have kinks, at which descent can be easier."], "members": [{"member": "a B step (with a triangular microfacet) of Co(0001)", "note": "Its own record lists a doubt.", "RPBE": 0.582, "r²SCAN+rVV10": 0.632}, {"member": "a B step (with a triangular microfacet) of fcc Co(111)", "note": "Its own record lists a doubt.", "RPBE": 0.521, "r²SCAN+rVV10": 0.738}, {"member": "a close-packed step of fcc Co(100)", "note": "Its own record lists a doubt.", "RPBE": 0.33, "r²SCAN+rVV10": 0.217}, {"member": "an A step (with a square microfacet) of Co(0001)", "note": "Its own record lists a doubt.", "RPBE": 0.46}, {"member": "an A step (with a square microfacet) of fcc Co(111)", "RPBE": 0.451, "r²SCAN+rVV10": 0.724}], "agreement": {"margin": 0.02, "r²SCAN+rVV10 against RPBE": {"on_each_member's_sign": {"agree": 4, "disagree": 0}, "on_each_pair's_order": {"agree": 3, "disagree": 2, "too_close_to_tell": 1}, "mean_difference": 0.107, "mean_absolute_difference_as_percent_of_the_mean_size": 34.7, "mean_absolute_difference_in_changes_between_members_as_percent_of_their_mean_size": 160.4}}}, {"quantity": "Ehrlich–Schwoebel barrier, by exchange, in eV", "methods_and_checks": ["Plane-wave PAW in the DFT code. Sites and paths were searched on a learned potential that was corrected to each member's first method, and were converged in every semilocal one, while any hybrid's values are single points. The steps lie only four to six rows apart, and wider terraces weren't tried. That, the slab's thinness and its k-mesh can each move a small value by a large part of itself. An Ehrlich–Schwoebel barrier is the descent's saddle less that of the terrace's hop. Against 5 measured barriers along steps, r²SCAN+rVV10's median error is 35% (0.27 eV), and against 10 measured Ehrlich–Schwoebel barriers it is 0.15 eV (120% of their mean size), with 0.68 eV the worst. PBEsol's are 39% and 136%, and RPBE's 30% and 98%. Always guessing the median measured value would err by 18% and 0.05 eV (44%), so both miss our marks. It was noticed afterwards that one measured descent probably counts from a trap at the step's brink. Counted so, r²SCAN+rVV10's median error falls to 0.10 eV (85%), which still misses. Real steps have kinks, at which descent can be easier."], "members": [{"member": "a B step (with a triangular microfacet) of Co(0001)", "note": "Its own record lists a doubt.", "RPBE": 0.293, "r²SCAN+rVV10": 0.037}, {"member": "a B step (with a triangular microfacet) of fcc Co(111)", "note": "Its own record lists a doubt.", "RPBE": 0.205, "r²SCAN+rVV10": 0.24}, {"member": "a close-packed step of fcc Co(100)", "note": "Its own record lists a doubt.", "RPBE": 0.463, "r²SCAN+rVV10": 0.318}, {"member": "an A step (with a square microfacet) of Co(0001)", "note": "Its own record lists a doubt.", "RPBE": 0.43}, {"member": "an A step (with a square microfacet) of fcc Co(111)", "RPBE": 0.393, "r²SCAN+rVV10": 0.399}], "agreement": {"margin": 0.02, "r²SCAN+rVV10 against RPBE": {"on_each_member's_sign": {"agree": 4, "disagree": 0}, "on_each_pair's_order": {"agree": 4, "disagree": 2}, "mean_difference": -0.09, "mean_absolute_difference_as_percent_of_the_mean_size": 32.6, "mean_absolute_difference_in_changes_between_members_as_percent_of_their_mean_size": 117.2}}}, {"quantity": "energy at the step's foot, from the terrace, in eV", "methods_and_checks": ["Plane-wave PAW in the DFT code. Sites and paths were searched on a learned potential that was corrected to each member's first method, and were converged in every semilocal one, while any hybrid's values are single points. The steps lie only four to six rows apart, and wider terraces weren't tried. That, the slab's thinness and its k-mesh can each move a small value by a large part of itself. It is negative where the step's foot binds the adatom more strongly than the terrace does. It wasn't checked against measurements."], "members": [{"member": "a B step (with a triangular microfacet) of Co(0001)", "note": "Its own record lists a doubt.", "RPBE": -0.388, "r²SCAN+rVV10": -0.562}, {"member": "a B step (with a triangular microfacet) of fcc Co(111)", "note": "Its own record lists a doubt.", "RPBE": -0.454, "r²SCAN+rVV10": -0.427}, {"member": "a close-packed step of fcc Co(100)", "note": "Its own record lists a doubt.", "RPBE": -0.262, "r²SCAN+rVV10": -0.527}, {"member": "an A step (with a square microfacet) of Co(0001)", "note": "Its own record lists a doubt.", "RPBE": -0.584}, {"member": "an A step (with a square microfacet) of fcc Co(111)", "RPBE": -0.599, "r²SCAN+rVV10": -0.492}], "agreement": {"margin": 0.02, "r²SCAN+rVV10 against RPBE": {"on_each_member's_sign": {"agree": 4, "disagree": 0}, "on_each_pair's_order": {"agree": 2, "disagree": 4}, "mean_difference": -0.0763, "mean_absolute_difference_as_percent_of_the_mean_size": 33.6, "mean_absolute_difference_in_changes_between_members_as_percent_of_their_mean_size": 122.3}}}, {"quantity": "adsorption energy at the step's foot, in eV", "methods_and_checks": ["Plane-wave PAW in the DFT code. Sites and paths were searched on a learned potential that was corrected to each member's first method, and were converged in every semilocal one, while any hybrid's values are single points. The steps lie only four to six rows apart, and wider terraces weren't tried. That, the slab's thinness and its k-mesh can each move a small value by a large part of itself. An adsorption energy is from the clean slab and the free atom, and is negative where the atom binds. Against 26 measured adsorption energies of metal atoms, nearly all on metals, r²SCAN+rVV10's median error is 26% (0.53 eV; always guessing the measured median gives 15%), and it binds too strongly in 21. That misses our mark of 10%."], "members": [{"member": "a B step (with a triangular microfacet) of Co(0001)", "note": "Its own record lists a doubt.", "RPBE": -3.413, "r²SCAN+rVV10": -4.135}, {"member": "a B step (with a triangular microfacet) of fcc Co(111)", "note": "Its own record lists a doubt.", "RPBE": -3.429, "r²SCAN+rVV10": -4.154}, {"member": "a close-packed step of fcc Co(100)", "note": "Its own record lists a doubt.", "RPBE": -3.579, "r²SCAN+rVV10": -4.199}, {"member": "an A step (with a square microfacet) of Co(0001)", "note": "Its own record lists a doubt.", "RPBE": -3.585, "r²SCAN+rVV10": -4.198}, {"member": "an A step (with a square microfacet) of fcc Co(111)", "RPBE": -3.61, "r²SCAN+rVV10": -4.168}], "agreement": {"margin": 0.02, "r²SCAN+rVV10 against RPBE": {"on_each_member's_sign": {"agree": 5, "disagree": 0}, "on_each_pair's_order": {"agree": 5, "disagree": 2, "too_close_to_tell": 3}, "mean_difference": -0.648, "mean_absolute_difference_as_percent_of_the_mean_size": 18.4, "mean_absolute_difference_in_changes_between_members_as_percent_of_their_mean_size": 80.5}}}]}